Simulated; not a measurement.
{"formula": "C15H17NO3", "space_group": "P2_1", "property": "orbital make-up of the electronic states", "method": {"name": "r²SCAN+rVV10, with Löwdin's projections of the states", "program": "our DFT code", "known_error": "In our tests on 61 crystals, our DFT code and VASP agreed within 0.05 eV on a centre and 1 point on a share nine times in ten, but another choice of orbitals often changes a share by 10 to 60% of itself, and typically moves a centre by 0.1 eV, or by 0.3 for an early metal's d and 0.7 for a metal's p."}, "notes": ["Our DFT code projects the states on free atoms' orbitals, made orthogonal by Löwdin's method, and our own script averages over energy, so counts and shares are approximate.", "A shell's centre is the mean energy of the middle 80% of its filled states, over all its element's atoms, and its marks are the means around their 10% and 90% points. Its count includes its share of the bonds, so a formally empty shell has one too.", "What a shell has below the lowest energy that is counted, as in the 2s bands of N, O and F, is left out, so its count can be short.", "Energies are from the valence-band top, and states are counted down to −12 eV. A shell may have gaps between its marks, so its centre is a mean and needn't be a level. Weight in a distant band can pull a mark far out, and the centre too.", "The shares of the highest filled and the lowest empty state are means over any states that are degenerate with them. Those within 0.3 eV can differ, since a flatter band nearby can outweigh that state.", "The rest of the states lies in shells that aren't named, such as most elements' outer s, or in no orbital, as between the atoms.", "The remaining notes are on the crystal's structure and ground state.", "In a crystal of molecules, the gap in r²SCAN+rVV10 was typically 35 to 45% narrower than by G₀W₀ in our tests."], "structure": {"cell": {"a": 5.496, "b": 8.106, "c": 13.678, "beta": 93.16}, "sites": [["C", "2a", -0.0078, 0, 0.1813], ["C", "2a", 0.0424, 0.0655, 0.7929], ["C", "2a", 0.0141, 0.8421, 0.2396], ["C", "2a", 0.0251, 0.2262, 0.3962], ["C", "2a", 0.0652, 0.2293, 0.4973], ["C", "2a", 0.0817, 0.9828, 0.0767], ["C", "2a", 0.1389, 0.1491, 0.2275], ["C", "2a", 0.1895, 0.1486, 0.337], ["C", "2a", 0.204, 0.6003, 0.2605], ["C", "2a", 0.2706, 0.1534, 0.5412], ["C", "2a", 0.3528, 0.1591, 0.1641], ["C", "2a", 0.3521, 0.0268, 0.0876], ["C", "2a", 0.3939, 0.0713, 0.3815], ["C", "2a", 0.4336, 0.0733, 0.4828], ["C", "2a", 0.4827, 0.1191, 0.01], ["H", "2a", 0.0238, 0.0146, 0.8663], ["H", "2a", -0.0128, 0.0739, 0.0297], ["H", "2a", 0.0294, 0.3648, 0.6839], ["H", "2a", 0.0651, 0.7928, 0.4593], ["H", "2a", 0.0268, 0.2575, 0.2095], ["H", "2a", 0.0471, 0.8601, 0.0464], ["H", "2a", 0.1367, 0.7848, 0.6372], ["H", "2a", 0.1583, -0.0167, 0.7527], ["H", "2a", 0.2011, 0.5305, 0.8206], ["H", "2a", 0.1932, 0.5858, 0.3399], ["H", "2a", 0.3054, 0.1581, 0.6201], ["H", "2a", 0.3534, 0.5267, 0.2346], ["H", "2a", 0.357, 0.1841, 0.9582], ["H", "2a", 0.3903, 0.5456, 0.0301], ["H", "2a", 0.4069, 0.5118, 0.4842], ["H", "2a", 0.4555, 0.9199, 0.1163], ["H", "2a", 0.522, 0.0083, 0.3368], ["O", "2a", 0.1549, 0.2245, 0.8017], ["O", "2a", 0.2453, 0.7692, 0.2368], ["O", "2a", 0.3738, 0.7436, 0.9336], ["N", "2a", 0.4996, 0.2781, 0.1523]], "relaxed_in": "r²SCAN+rVV10", "starting_structure": "a measured one from the Crystallography Open Database"}, "values": {"filled_shells": {"C 2p": {"electrons_per_atom": 2.8, "centre_eV": -4.78, "lower_mark_eV": -9.1, "upper_mark_eV": -1.3}, "H 1s": {"electrons_per_atom": 0.7, "centre_eV": -5.32, "lower_mark_eV": -9.8, "upper_mark_eV": -1.9}, "O 2p": {"electrons_per_atom": 4.4, "centre_eV": -3.75, "lower_mark_eV": -8.6, "upper_mark_eV": -0.5}, "N 2p": {"electrons_per_atom": 3.2, "centre_eV": -3.58, "lower_mark_eV": -8.2, "upper_mark_eV": -0.9}}, "shares_within_0.3_eV_of_the_valence_band_top_percent": {"O 2p": 44, "C 2p": 32, "N 2p": 13, "H 1s": 9, "the rest": 2}, "shares_within_0.3_eV_of_the_conduction_band_bottom_percent": {"C 2p": 66, "N 2p": 18, "H 1s": 6, "O 2p": 2, "the rest": 8}, "shares_of_the_highest_filled_state_percent": {"O 2p": 42, "C 2p": 35, "N 2p": 12, "H 1s": 8, "the rest": 2}, "shares_of_the_lowest_empty_state_percent": {"C 2p": 46, "N 2p": 32, "H 1s": 9, "O 2p": 4, "the rest": 9}}, "ground_state": {"method": "r²SCAN+rVV10", "program": "our DFT code", "energy_above_hull_meV_per_atom": 255, "magnetic_order": "none"}, "notes_on_the_results": {"notes": ["The remaining notes are on the crystal's structure and ground state.", "Its volume ends 8% smaller than in the measured structure from which it began. The calculation leaves out thermal and zero-point expansion."]}, "run_times": {"this_property": ["Our DFT code, r²SCAN+rVV10 single point with density of states (72 atoms, 45 k-points, 280-point k-mesh for the density of states): 1.7 min on 16 vCPUs (AMD EPYC)."]}}